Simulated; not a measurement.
{"formula": "Sr3Mg7Pd4", "space_group": "C2/m", "property": "plasma frequency and Fermi velocity", "method": {"name": "r²SCAN", "program": "The DFT code and BoltzTraP2 26.3.1", "known_error": "In our tests on 28 metals, its plasma frequencies missed the measured ones by 13% in the median and were mostly too high, most of all in the magnets Fe and FeSn, at 1.7 and 2.6 times the measured."}, "notes": ["BoltzTraP2 interpolated the bands from 3989 irreducible k-points. The sums over the Fermi surface are at 300 K, without spin–orbit coupling. The plasma frequency is Drude's, unscreened. All electrons are taken to have one mean free path λ, which isn't calculated. Correlations that make electrons heavier are left out."], "values": {"plasma_frequency_eV": 4.04, "rms_fermi_velocity_1e5_m_per_s": 5.77, "resistivity_times_mean_free_path_1e-16_ohm_m2": 18.6, "lowest_plasma_frequency_eV": 3.59, "highest_plasma_frequency_eV": 4.48, "resistivity_times_mean_free_path_along_best_axis_1e-16_ohm_m2": 15.7, "resistivity_times_mean_free_path_along_worst_axis_1e-16_ohm_m2": 22.3}, "structure": {"cell": {"a": 16.8, "b": 4.471, "c": 10.656, "beta": 124.79}, "sites": [["Sr", "2a", 0, 0, 0], ["Sr", "4i", 0.3064, 0, 0.2939], ["Mg", "2c", 0, 0, 0.5], ["Mg", "4i", 0.1671, 0, 0.4254], ["Mg", "4i", 0.3159, 0, 0.9836], ["Mg", "4i", 0.4891, 0, 0.7121], ["Pd", "4i", 0.107, 0, 0.8194], ["Pd", "4i", 0.3329, 0, 0.7224]], "relaxed_in": "r²SCAN", "starting_structure": "a calculated one from the Alexandria database"}, "ground_state": {"method": "r²SCAN", "program": "dft", "energy_above_hull_meV_per_atom": 33, "magnetic_order": "none"}, "notes_on_the_results": {"notes": ["The plasma frequency is 4.48 eV along b, 4.00 at 6° from the normal to the bc plane and 3.59 at 6° from c, with a root mean square of 4.04. On their own k-mesh, these sums have 0.44 states per eV and atom at the Fermi level.", "The resistivity times λ is 15.7 × 10⁻¹⁶ Ω m² along b, 19.0 at 3° from the normal to the bc plane and 22.3 at 3° from c, with a harmonic mean of 18.6."]}, "run_times": {"this_property": ["r²SCAN single point with band energies, 13 runs (14 atoms, 135 k-points): from 17 s (bands at 69 k-points) to 62 s (bands at 320 k-points) on 16 vCPUs (AMD EPYC), summing to 8.7 min.", "BoltzTraP2, band interpolation and Boltzmann transport, 4 runs (14 atoms): from 5 s (8 bands, 69 irreducible k-points) to 10 s (9 bands, 1,256 irreducible k-points) on 4 vCPUs (AMD EPYC), summing to 27 s.", "BoltzTraP2, band interpolation and Boltzmann transport (14 atoms, 9 bands, 3,989 irreducible k-points): 78 s on 32 vCPUs (AMD EPYC).", "Together these used 3.0 vCPU-hours."]}}